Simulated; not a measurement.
{"formula": "GeP2S6", "space_group": "R3", "property": "Seebeck coefficient against doping and temperature", "of": {"carriers": "holes"}, "method": {"name": "Boltzmann equation at a constant relaxation time, on HSE06's bands with spin–orbit coupling, as our own script fitted them to its levels and r²SCAN's", "program": "The DFT code and BoltzTraP2 26.3.1", "known_error": "In our only tests with gaps over 1 eV in r²SCAN, on three oxides and TiCoSb, whose gaps reach 2.2 eV, it fell short of all 14 measured coefficients, typically by a third."}, "notes": ["BoltzTraP2 interpolated the bands from 335 k-points that symmetry leaves distinct, and misses further points near the edges by about 1 meV.", "Each mass is that of one parabolic band with as many holes and the same conductivity or Seebeck coefficient.", "The values without an axis are for grains of all orientations side by side.", "While one sign of carrier conducts, the coefficient depends on how the relaxation time changes with energy, and not on its length. The second set of values has scattering in proportion to the density of states, which in doped crystals missed measurements by more, nearly always falling short, and sometimes had the wrong sign.", "Doping only moves the Fermi level in the static crystal's bands, which is crude at 10²¹ per cm³. Phonon drag and polarons are left out, and whether the crystal can be so doped or so heated isn't calculated.", "The remaining notes are on the crystal's structure and ground state.", "The gap in r²SCAN+rVV10 is typically 20 to 30% too narrow, by our tests."], "caution": "Some of these results are doubtful; see the notes after them.", "structure": {"cell": {"a": 5.881, "c": 19.144}, "sites": [["Ge", "3a", 0, 0, 0], ["P", "3a", 0, 0, 0.2755], ["P", "3a", 0, 0, 0.39], ["S", "9b", 0.0113, 0.3548, 0.7497], ["S", "9b", 0.0129, 0.6565, 0.5833]], "relaxed_in": "r²SCAN+rVV10", "starting_structure": "a calculated one from the Alexandria database"}, "values": {"net_doping_per_cm3": [1e+18, 1e+19, 1e+20, 1e+21], "seebeck_coefficient_microvolt_per_K": {"300 K": [745, 547, 349, 153], "600 K": [798, 599, 401, 201], "900 K": [823, 624, 426, 226]}, "seebeck_coefficient_with_scattering_by_density_of_states_microvolt_per_K": {"300 K": [726, 528, 331, 143], "600 K": [785, 586, 388, 189], "900 K": [813, 617, 418, 220]}, "seebeck_coefficient_by_axis_microvolt_per_K": {"a": {"300 K": [748, 550, 352, 156], "600 K": [802, 603, 404, 205], "900 K": [826, 628, 429, 229]}, "c": {"300 K": [726, 527, 329, 132], "600 K": [770, 571, 372, 171], "900 K": [790, 592, 393, 192]}}, "conductivity_over_relaxation_time_1e18_per_ohm_m_s": {"300 K": [0.015, 0.15, 1.5, 15], "600 K": [0.014, 0.14, 1.4, 13], "900 K": [0.012, 0.12, 1.2, 12]}, "conductivity_over_relaxation_time_by_axis_1e18_per_ohm_m_s": {"a": {"300 K": [0.02, 0.2, 2.0, 20], "600 K": [0.018, 0.18, 1.8, 18], "900 K": [0.016, 0.16, 1.6, 16]}, "c": {"300 K": [0.0063, 0.063, 0.63, 5.7], "600 K": [0.0048, 0.048, 0.47, 4.3], "900 K": [0.0036, 0.036, 0.36, 3.3]}}, "undoped_seebeck_coefficient_microvolt_per_K": {"900 K": -278}, "undoped_seebeck_coefficient_with_scattering_by_density_of_states_microvolt_per_K": {"900 K": -924}, "undoped_seebeck_coefficient_by_axis_microvolt_per_K": {"a": {"900 K": -198}, "c": {"900 K": -647}}, "undoped_conductivity_over_relaxation_time_1e18_per_ohm_m_s": {"900 K": 0.00021}, "undoped_conductivity_over_relaxation_time_by_axis_1e18_per_ohm_m_s": {"a": {"900 K": 0.00025}, "c": {"900 K": 0.00011}}, "undoped_carriers_of_each_sign_per_cm3": {"900 K": 6100000000000000.0}, "fermi_level_below_the_valence_band_top_eV": {"300 K": [-0.17, -0.11, -0.04, 0.03], "600 K": [-0.38, -0.26, -0.14, 0.0], "900 K": [-0.6, -0.42, -0.24, -0.05]}, "conductivity_mass_in_electron_masses": {"300 K": [1.9, 1.9, 1.9, 1.9], "600 K": [2.0, 2.0, 2.0, 2.1], "900 K": [2.3, 2.3, 2.3, 2.4]}, "seebeck_mass_in_electron_masses": {"300 K": [7.0, 7.0, 7.0, 6.3], "600 K": [5.3, 5.3, 5.2, 4.9], "900 K": [4.3, 4.3, 4.2, 4.0]}, "highest_power_factor_over_relaxation_time_1e10_W_per_m_K2_s": {"300 K": 36, "600 K": 54, "900 K": 59}, "doping_at_that_power_factor_per_cm3": {"300 K": 8e+20, "600 K": 1e+21, "900 K": 1e+21}, "seebeck_coefficient_at_that_power_factor_microvolt_per_K": {"300 K": 169, "600 K": 201, "900 K": 226}, "gap_of_these_bands_eV": 1.79}, "ground_state": {"method": "r²SCAN+rVV10", "program": "dft", "energy_above_hull_meV_per_atom": 14, "magnetic_order": "none"}, "notes_on_the_results": {"notes": ["The bands are r²SCAN's, corrected by a fit to HSE06's own levels at 53 k-points. Near the edges the fit misses a point that is left out of it by about 4 meV, on average.", "The bands have a gap of 1.79 eV, against a gap of 1.18 eV in r²SCAN with spin–orbit coupling.", "Within 0.3 eV of their top, the valence bands have maxima at the zone-boundary point k = (0, 0.5, 1) (one valley), at a point near k = (0.33, 0.35, 0.24) (2 valleys, in one spin–orbit branch, 0.03 eV lower) and at a point near k = (0.35, 0.35, 0) (2 valleys, in one spin–orbit branch, 0.04 eV lower). Here k is in the reciprocal axes of the conventional cell. Valleys with a barrier of under 15 meV between them count as one. Where the coupling parts the spins, a valley that is named for a point may lie beside it.", "The undoped values hang on the gap, and the coefficient above all on the assumption that electrons and holes have the same relaxation time. At 900 K they hold only for a perfect crystal, since a real one's defects can outnumber so few carriers. At 900 K the coefficient can be tens of μV/K off, since the sums count no state over 18 kT from the Fermi level. At 300 and 600 K the gap is too wide for the sums to give them.", "The highest power factor is sought among the dopings of 10¹⁷ to 10²¹ per cm³ that give the coefficient the carriers' own sign, and leave the Fermi level within 0.5 eV of the gap. At 600 and 900 K it is still rising at one of those limits."]}, "run_times": {"this_property": ["r²SCAN single point, 2 runs (9 atoms): 12 s (4×4×4 k-mesh) and 23 s (200 k-points) on 4 vCPUs (AMD EPYC).", "r²SCAN single point with band energies, 4 runs (9 atoms, 4×4×4 k-mesh): from 10 s (bands at 15 k-points) to 17 s (bands at 69 k-points) on 4 vCPUs (AMD EPYC), summing to 54 s.", "r²SCAN+SOC single point with band energies, 6 runs (9 atoms, 4×4×4 k-mesh): from 5 s (bands at 8 k-points) to 42 s (bands at 147 k-points) on 16 vCPUs, summing to 2.1 min.", "Gaussian-process model of a hybrid's correction to the bands, 3 runs: 2 to 3 s each on 4 vCPUs (AMD EPYC), summing to 7 s.", "HSE06+SOC single point with band energies, 2 runs (9 atoms, 36 k-points, light settings): 4.5 min (bands at 20 k-points) and 5.4 min (bands at 25 k-points) on 16 vCPUs (Intel Xeon).", "BoltzTraP2, band interpolation and Boltzmann transport (9 atoms, 12 bands, 335 irreducible k-points): 5 s on 4 vCPUs (AMD EPYC).", "BoltzTraP2, band interpolation and search for valleys (9 atoms, 12 bands, 335 irreducible k-points): 3 s on 4 vCPUs (AMD EPYC).", "Together these used 3.3 vCPU-hours."]}}